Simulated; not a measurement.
{"formula": "Ni4PdN", "space_group": "C2/c", "property": "Bader charges", "method": {"name": "r²SCAN, with Bader's analysis of the density", "program": "our DFT code", "known_error": "In our tests on over 100 crystals, our DFT code's and VASP's mean charges of an element differed by 0.01 e in the median, and by about 0.3 e at most, in perchlorates, where our DFT code's match a calculation with all the electrons."}, "notes": ["Sites are numbered by element in the order of the structure's list, and are given only where an element's atoms differ by 0.05 e or more.", "A Bader charge is not an oxidation state: in a salt it's usually smaller, and in an alloy it also counts how the atoms share the space.", "Our own script averages the atoms' charges, and gives any maximum of the density on a bond between two like atoms of a non-metal or metalloid to those atoms.", "Electrons between the atoms, as in an electride, count as an atom's unless the density has a maximum there."], "values": {"mean_charges_e": {"Ni": 0.36, "Pd": -0.32, "N": -1.13}, "charges_of_unlike_sites_e": {"Ni1": 0.27, "Ni2": 0.46}, "mean_basin_volumes_Å3": {"Ni": 10.3, "Pd": 15.4, "N": 7.4}}, "structure": {"cell": {"a": 11.427, "b": 4.595, "c": 5.083, "beta": 106.17}, "sites": [["Ni", "8f", 0.0979, 0.0848, 0.9367], ["Ni", "8f", 0.2019, 0.4148, 0.6526], ["Pd", "4e", 0, 0.3969, 0.25], ["N", "4c", 0.25, 0.25, 0]], "relaxed_in": "r²SCAN", "starting_structure": "a calculated one from the Alexandria database"}, "ground_state": {"method": "r²SCAN", "program": "our DFT code", "energy_above_hull_meV_per_atom": 60, "magnetic_order": "none"}, "run_times": {"this_property": ["Our DFT code, r²SCAN single point with Bader charges (12 atoms, 768 k-points): 23 s on 16 vCPUs (AMD EPYC)."]}}